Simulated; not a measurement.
{"formula": "Hf5Fe4Pd", "space_group": "P4/mmm", "property": "relaxed structure and formation energy", "method": {"name": "r²SCAN", "program": "dft", "known_error": "On magnetic metals in our tests, it missed measured formation enthalpies by 0.08 eV per atom and volumes by 2% on average. Its competing phases and elements may have used any of our builds. Put on one zero, their energies agreed within 0.13 meV per atom in nine of ten, but about one magnetic run in fifty ended in another state."}, "notes": ["A learned potential took the relaxation's first steps, and DFT finished it. No distortion of lower symmetry was looked for, except any that an order of spins or orbitals brings, so the crystal may be unstable against one.", "The values with spin–orbit coupling rest on a further run, with no atom moved and the spins started along c. All the others leave it out.", "The hull is built from a list of measured and predicted phases of these elements, in the same method. Most of those were relaxed by a learned potential and then loosely by DFT, which in a few left the potential's cell as it was.", "In our tests the cohesive energies of 22 transition metals missed by 0.4 eV per atom on average, and a compound carries its elements' errors in proportion.", "The states at the Fermi level are averaged over about 0.1 eV.", "A label such as Hf1 counts that element's sites, in the structure's order.", "The formation energy is relative to hcp Hf, ferromagnetic bcc Fe and fcc Pd (ferromagnetic in r²SCAN, unlike the real metal; the moments lower that metal by about 10 meV per Pd atom).", "Our list of phases has no other structure of this formula, so none was compared.", "r²SCAN puts the magnetic metals Cr, Fe and Co too low in energy beside many of their compounds, so one that has been made can seem unstable, most of all where that element is among its competing phases. In our tests, the formation energies of CoSb, Co₂P, Zr₂Co, HfCo₂, FeGe, FeSi and Cr₃Si lay about 0.1 to 0.2 eV per atom above measured ones, but those of Pt's alloys with Cr or Fe (CrPt₃, FePt, FePt₃ and Fe₃Pt) lay about as far below.", "r²SCAN can give a metal moments that are too large, or that the real one lacks, and can choose the wrong order."], "caution": "Some of these results are doubtful; see the notes after them.", "structure": {"cell": {"a": 3.171, "c": 15.994}, "sites": [["Hf", "1a", 0, 0, 0], ["Hf", "2g", 0, 0, 0.194], ["Hf", "2g", 0, 0, 0.3883], ["Fe", "2h", 0.5, 0.5, 0.0974], ["Fe", "2h", 0.5, 0.5, 0.2961], ["Pd", "1d", 0.5, 0.5, 0.5]], "relaxed_in": "r²SCAN", "before_relaxation": {"source": "a calculated one from the Alexandria database", "space_group": "P4/mmm", "cell": {"a": 3.116, "c": 16.465}, "sites": [["Hf", "1a", 0, 0, 0], ["Hf", "2g", 0, 0, 0.192], ["Hf", "2g", 0, 0, 0.3851], ["Fe", "2h", 0.5, 0.5, 0.0959], ["Fe", "2h", 0.5, 0.5, 0.2891], ["Pd", "1d", 0.5, 0.5, 0.5]]}}, "values": {"formation_energy_eV_per_atom": -0.237, "energy_above_hull_meV_per_atom": 71, "cohesive_energy_eV_per_atom": 5.69, "band_gap_eV": 0.0, "states_at_fermi_level_per_eV_per_atom": 0.43, "unenhanced_sommerfeld_coefficient_mJ_per_K2_per_mol_of_atoms": 1.03, "density_g_per_cm3": 12.62, "volume_Å3_per_atom": 16.08, "magnetic_order": "antiferromagnetic", "kind_of_order_is_decided_in_this_method": false, "net_moment_μB_per_formula_unit": 0.0, "formation_energy_with_spin_orbit_eV_per_atom": -0.247, "band_gap_with_spin_orbit_eV": 0.0, "states_at_fermi_level_with_spin_orbit_per_eV_per_atom": 0.44, "dimensions_of_bonding": 3, "is_polar": false, "nearest_neighbours_Å": {"Hf–Fe": 2.68, "Hf–Pd": 2.87}, "neighbours": {"Hf1": "8 Fe at 2.73 Å and 6 Hf (2 at 3.10 and 4 at 3.17 Å)", "Hf2": "8 Fe (4 at 2.72 and 4 at 2.77 Å) and 6 Hf (1 at 3.10, 1 at 3.11 and 4 at 3.17 Å)", "Hf3": "4 Fe at 2.68 Å, 4 Pd at 2.87 Å and 6 Hf (1 at 3.11, 4 at 3.17 and 1 at 3.57 Å)", "Fe1": "8 Hf (4 at 2.72 and 4 at 2.73 Å) and 6 Fe (1 at 3.11, 4 at 3.17 and 1 at 3.18 Å)", "Fe2": "8 Hf (4 at 2.68 and 4 at 2.77 Å), 5 Fe (4 at 3.17 and 1 at 3.18 Å) and 1 Pd at 3.26 Å", "Pd": "8 Hf at 2.87 Å, 4 Pd at 3.17 Å and 2 Fe at 3.26 Å"}, "lowest_mixture_of_other_formulas": [{"formula": "HfFe2", "space_group": "Fd-3m", "share_of_atoms": 0.6, "formation_energy_eV_per_atom": -0.256, "structure_is_from": "the Materials Project"}, {"formula": "Hf2Pd", "space_group": "I4/mmm", "share_of_atoms": 0.3, "formation_energy_eV_per_atom": -0.514, "structure_is_from": "the Materials Project"}, {"formula": "Hf", "share_of_atoms": 0.1}], "energy_above_that_mixture_meV_per_atom": 71}, "notes_on_the_results": {"notes": ["The magnetic order is undecided, since the lowest states are too close to rank with confidence."]}, "run_times": {"relaxation_and_ground_state": ["The learned potential PET-OMat, first guess at the structure, which DFT may not use (10 atoms): 12 s on 4 vCPUs (AMD EPYC).", "r²SCAN single point, 12 runs (10 atoms): from 28 s (256 k-points, light settings) to 1.9 min (512 k-points, spin-polarised) on 4 vCPUs, summing to 13 min.", "r²SCAN single point, 23 runs (spin-polarised): from 14 s (20 atoms, 128 k-points, light settings) to 3.0 min (20 atoms, 256 k-points) on 16 vCPUs, summing to 21 min.", "r²SCAN relaxation, 13 runs (spin-polarised): from 17 s (10 atoms, 288 k-points, 6 steps) to 8.1 min (20 atoms, 144 k-points, 4 steps) on 16 vCPUs, summing to 27 min.", "r²SCAN single point, 2 runs (20 atoms, 128 k-points, spin-polarised, light settings): 56 s to 1.7 min each on 16 vCPUs (Intel Xeon).", "r²SCAN single point (10 atoms, 256 k-points, spin-polarised, light settings): 74 s on 4 vCPUs (Intel Xeon).", "r²SCAN single point with band energies (20 atoms, 256 k-points, bands at 120 k-points, spin-polarised): 3.2 min on 16 vCPUs (Intel Xeon).", "r²SCAN single point with density of states (20 atoms, 81 k-points, 648-point k-mesh for the density of states, spin-polarised): 41 s on 16 vCPUs (Intel Xeon).", "r²SCAN+SOC single point with density of states (20 atoms, 81 k-points, 648-point k-mesh for the density of states): 2.6 min on 16 vCPUs (AMD EPYC).", "Together these used 16 vCPU-hours."]}}